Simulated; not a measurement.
{"formula": "Al2O3", "space_group": "R-3c", "property": "relaxed structure and ground state", "method": {"name": "SCAN", "program": "VASP 6.6.1", "in_general": "The crystal is relaxed with density functional theory in VASP, a plane-wave PAW code, using SCAN, a meta-GGA functional, with spin. DFT starts from a learned potential's guess (PET-MAD or PET-OMat) where that lies near the starting structure, and from the starting structure too where the guess goes far. A few collinear magnetic orders are tried wherever a moment survives, and the relaxation keeps the starting symmetry unless such an order lowers it. All this is at 0 K, for perfectly ordered crystals, without zero-point energy, spin–orbit coupling, a Hubbard U or long-range dispersion forces. VASP gives the energies, forces and stresses, and our own optimiser moves the atoms and the cell, with the stress corrected for the finite cutoff."}, "values": {"volume_Å3_per_atom": 8.44, "density_g_per_cm3": 4.01, "formation_energy_eV_per_atom": -3.365, "band_gap_eV": 7.19, "least_direct_gap_eV": 7.19, "magnetic_order": "none"}, "structure": {"cell": {"a": 4.749, "c": 12.963}, "sites": [["Al", "12c", 0, 0, 0.1481], ["O", "18e", 0.3061, 0, 0.25]], "relaxed_in": "SCAN", "starting_structure": "a measured one from the Crystallography Open Database", "before_relaxation": {"space_group": "R-3c", "cell": {"a": 4.758, "c": 12.99}, "sites": [["Al", "12c", 0, 0, 0.1477], ["O", "18e", 0.3062, 0, 0.25]]}}, "measured": ["Measured at 298 K: a = 4.758 Å and c = 12.990 Å (Schreyer et al., Journal of Applied Crystallography, 2014; COD 2300448). The relaxed volume is 0.6% smaller. In the measured cell, the relaxed fractional coordinates put every atom within 0.01 Å of its measured place."], "notes_on_the_results": {"notes": ["Relaxed Al₂O₃: space group R-3c, 10 atoms in the primitive cell, 8.44 Å³ per atom, 4.01 g/cm³", "Neighbours: Al has 6 O (3 at 1.85 and 3 at 1.96 Å) [AlO₆ octahedron, angles 80 to 101°]. O has 4 Al (2 at 1.85 and 2 at 1.96 Å). The shortest Al–Al distance is 2.64 Å.", "Formation energy: −3.365 eV per atom, from fcc Al (space group Fm-3m) and O₂ molecules.", "Magnetism: no moments survive from a start with parallel spins.", "Band gap (SCAN): 7.19 eV, direct, at Γ."]}, "run_times": {"this_calculation": ["VASP, SCAN single point, 2 runs (10 atoms): 65 s (4×4×4 k-mesh, spin-polarised, light settings) and 78 s (245 k-points) on 4 vCPUs (AMD EPYC).", "The learned potential PET-OMat, finite-difference Hessian to precondition DFT's relaxation (10 atoms): 11 s on 4 vCPUs (AMD EPYC).", "VASP, SCAN relaxation (10 atoms, 4×4×4 k-mesh, 3 steps): 2.3 min on 4 vCPUs (AMD EPYC).", "VASP, SCAN single point with band energies (10 atoms, 100 k-points, bands at 104 k-points): 4.0 min on 4 vCPUs (AMD EPYC).", "Together these used 35 vCPU-minutes."]}}